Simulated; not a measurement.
{"formula": "NaMg(SO4)F·2H2O", "space_group": "P2_1/m", "property": "band gap under pressure", "method": {"name": "r²SCAN, from cells of slightly less and more volume with the shape and atoms relaxed, at 0 K", "program": "dft", "known_error": "In our tests of r²SCAN on nine mostly stiff crystals without moments, the gap's dE/d ln V was on average 1.0 eV from the measured one and its dE/dP 7 meV per GPa, though a soft crystal's error per GPa can be many times that."}, "notes": ["The remaining notes are on the crystal's structure and ground state.", "The gap in r²SCAN is typically 20 to 30% too narrow, by our tests."], "values": {"gap_slope_with_pressure_meV_per_GPa": 136, "gap_slope_with_log_volume_eV": -5.98, "least_direct_gap_slope_with_log_volume_eV": -6.37, "hydrostatic_bulk_modulus_GPa": 43.8}, "structure": {"cell": {"a": 5.687, "b": 7.201, "c": 7.171, "beta": 113.2}, "sites": [["Na", "2e", 0.37, 0.25, 0.8051], ["Mg", "2a", 0, 0, 0], ["H", "4f", 0.3006, 0.5942, 0.3748], ["H", "4f", 0.4277, 0.0708, 0.3071], ["S", "2e", 0.8518, 0.25, 0.3072], ["O", "2e", 0.1123, 0.25, 0.4599], ["O", "2e", 0.6636, 0.25, 0.4077], ["O", "4f", 0.2019, 0.5825, 0.8245], ["O", "4f", 0.33, 0.5441, 0.2595], ["F", "2e", 0.118, 0.25, 0.9823]], "relaxed_in": "r²SCAN", "starting_structure": "a measured one from the Crystallography Open Database"}, "ground_state": {"method": "r²SCAN", "program": "dft", "energy_above_hull_meV_per_atom": 0, "band_gap_eV": 6.0, "magnetic_order": "none"}, "notes_on_the_results": {"notes": ["With 2% less and more volume (steps of 0.02 in ln V), and the shape and atoms relaxed, the pressure changes by +0.93 and −0.82 GPa, which is a bulk modulus of 43.8 GPa. Each 1% of volume changes a by 0.39%, b by 0.20% and c by 0.25%, and the angles too.", "The r²SCAN gap changes by +121 meV when squeezed and by −118 meV when stretched, so dE/d ln V is −5.98 eV and dE/dP is 136.4 meV per GPa.", "The least direct gap changes by +129 meV when squeezed and by −126 meV when stretched, so its dE/d ln V is −6.37 eV and its dE/dP is 145.2 meV per GPa."]}, "run_times": {"this_property": ["r²SCAN relaxation in a fixed cell, 7 runs (28 atoms, 168 k-points): from 16 s (2 steps) to 50 s (6 steps) on 16 vCPUs (AMD EPYC), summing to 4.0 min.", "r²SCAN single point with band energies, 3 runs (28 atoms, 40 k-points): from 8 s to 12 s (both of those: bands at 63 k-points) on 16 vCPUs (AMD EPYC), summing to 31 s.", "Together these used 72 vCPU-minutes."]}}